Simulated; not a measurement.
{"formula": "AlTi2Te4", "space_group": "C2/m", "property": "band gap", "method": {"name": "HSE06, without phonons or spin–orbit coupling", "program": "dft", "known_error": "In our tests on 44 magnetic insulators of 3d metals, HSE06 missed the measured gap, mostly an edge of absorption, by 0.7 eV on average, and was usually too wide."}, "notes": ["The least direct gap is taken within one spin.", "Spin–orbit coupling, which is left out, may narrow or close this gap.", "In our tests on 257 tellurides, it took 0.2 eV off the gap in the median, and up to 0.6.", "HSE06's band edges were sought on its k-mesh, at points where the ground state's bands lie at or near their edges, and where its own levels pointed to a narrower gap. So a place that symmetry doesn't fix is usually taken from those bands, and is only rough.", "HSE06 can hold up moments and open a false gap in a compound that is really a metal, as many with one d electron or a mixed valence are.", "HSE06 with spin–orbit coupling isn't set up here for magnets.", "Coordinates of k are in the reciprocal axes of the conventional cell.", "The remaining notes are on the crystal's structure and ground state.", "r²SCAN can give a metal moments that are too large, or that the real one lacks, and can choose the wrong order."], "caution": "Some of these results are doubtful; see the notes after them.", "values": {"band_gap_eV": 0.25, "gap_type": "between opposite spins", "valence_top_at": "near k = (0.79, 0.2, −0.01)", "conduction_bottom_at": "near k = (0.17, 0.44, −0.5)", "least_direct_gap_eV": 0.81, "least_direct_gap_at": "near k = (1, 0.31, 0)", "band_gap_with_spin_orbit_eV": null}, "structure": {"cell": {"a": 14.711, "b": 3.952, "c": 7.019, "beta": 119.1}, "sites": [["Al", "2a", 0, 0, 0], ["Ti", "4i", 0.2542, 0, 0.2049], ["Te", "4i", 0.1079, 0, 0.7685], ["Te", "4i", 0.365, 0, 0.7016]], "relaxed_in": "r²SCAN", "starting_structure": "a calculated one from the Alexandria database"}, "ground_state": {"method": "r²SCAN", "program": "dft", "energy_above_hull_meV_per_atom": 96, "band_gap_eV": 0.0, "band_gap_with_spin_orbit_eV": 0.0, "magnetic_order": "ferromagnetic"}, "notes_on_the_results": {"notes": ["The valence top is in the majority spin, and the conduction bottom in the other.", "HSE06's state is the lower of two that were found with the d or f orbitals filled differently, by 21 meV per atom."]}, "run_times": {"this_property": ["HSE06 single point with band energies (7 atoms, 108 k-points, bands at 13 k-points, spin-polarised): 17 min on 16 vCPUs (AMD EPYC).", "PBEsol+U single point (7 atoms, 16 k-points, spin-polarised): 8 s on 4 vCPUs (AMD EPYC).", "PBEsol+U search for the lowest filling of the orbitals (7 atoms, 16 k-points, spin-polarised, light settings): 3.3 min on 4 vCPUs (Intel Xeon).", "PBEsol+U single point (7 atoms, 16 k-points, spin-polarised): 9 s on 4 vCPUs (AMD EPYC).", "HSE06 single point with band energies, 5 runs (7 atoms, 108 k-points, spin-polarised): from 1.9 min to 2.5 min (both of those: bands at 15 k-points) on 16 vCPUs (AMD EPYC), summing to 11 min.", "Together these used 7.7 vCPU-hours."]}}